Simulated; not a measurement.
{"formula": "Y2MgTiN", "space_group": "P4/mmm", "property": "optical response and colour of a metal", "method": {"name": "r²SCAN", "program": "dft", "known_error": "In our tests on 21 metals, its reflectance near 633 nm missed the measured one by 4 percentage points in the median, but by 19 to 28 in copper, TiN and AuAl₂, and in an earlier test by 38 in VN."}, "notes": ["The spectrum is that of independent particles, without local fields or spin–orbit coupling. The free electrons' damping isn't calculated, but taken as 0.1 eV. The transitions between bands are smeared by 0.1 eV, and their lifetimes, which would smooth peaks and dips, are left out.", "A reflectance is a flat surface's at normal incidence, and the colour is that of its mirror reflection in daylight. They and ε are means over polarisations. The film is free-standing and has that mean ε, and the sunlight is AM1.5G. The sphere is far smaller than the wavelength, and a value for a range is a mean over photon energy. The dip is the lowest clear local minimum from 390 to 750 nm, and its place is only rough.", "These are the figures of the magnetic order that is given, and can change much with that order. The plasma energy and colour can be far off if the moments are false.", "The lowest plasmon is taken as the first energy at which ε₁ rises through zero with an ε₂ under 2, or under 5 if that zero is sharp. The strongest peak of energy loss can lie far higher. Over 8 eV ε₁ often grazes zero, so the plasmon can be many eV wide, and another zero could have counted. Its energy hasn't been tested against measurement.", "The remaining notes are on the crystal's structure and ground state.", "r²SCAN can give a metal moments that are too large, or that the real one lacks, and can choose the wrong order."], "values": {"unscreened_plasma_energy_of_free_electrons_eV": 2.24, "polarisation_of_plasmon_and_onset": "along c", "lowest_plasmon_eV": 12.48, "interband_onset_eV": null, "reflectance_percent": {"450 nm": 47, "550 nm": 45, "633 nm": 45, "650 nm": 45}, "permittivity_at_633_nm": {"ε1": 4.0, "ε2": 15}, "dip_in_reflectance": {"wavelength_nm": 600, "reflectance_percent": 45}, "interband_ε2": {"0.5 eV": 35, "0.75 eV": 21, "1 eV": 20, "1.25 eV": 18, "1.5 eV": 15, "2 eV": 15, "3 eV": 11, "5 eV": 5.4}, "colour_CIELAB": {"L*": 73, "a*": 0, "b*": -2, "C*": 2}, "sunlight_absorbed_by_an_opaque_piece_percent": 52, "daylight_through_a_10_nm_film_percent": 30, "width_of_hyperbolic_range_eV": null, "absorption_of_a_small_sphere_in_water_um2_per_um3": {"400 to 700 nm": 17, "700 to 1350 nm": 6.9}, "mean_interband_ε2_from_800_to_2500_nm": 20}, "structure": {"cell": {"a": 5.016, "c": 4.07}, "sites": [["Y", "2e", 0, 0.5, 0.5], ["Mg", "1a", 0, 0, 0], ["Ti", "1c", 0.5, 0.5, 0], ["N", "1d", 0.5, 0.5, 0.5]], "relaxed_in": "r²SCAN", "starting_structure": "a calculated one from the Alexandria database"}, "ground_state": {"method": "r²SCAN", "program": "dft", "energy_above_hull_meV_per_atom": 86, "magnetic_order": "antiferromagnetic"}, "notes_on_the_results": {"notes": ["The free electrons' plasma energy is 2.24 eV (2.1 across c and 2.5 along c). The plasmon is given for light polarised along c, where the crystal conducts best. That polarisation's ε₁ first rises through zero at 0.77 eV, but with an ε₂ of 17 that is too damped to count as a plasmon. The lowest zero that is sharp, or has little loss, is the plasmon at 12.48 eV. By axis, the lowest plasmons are: 7.63 eV (a zero at 0.71 eV is too damped) across c and none under 8 eV (a zero at 0.77 eV is too damped) along c.", "For light polarised along c, the ε₂ of the transitions between bands is already over 1 at 0.3 eV, the lowest energy that is looked at, so no onset is given. A clear window, in which it stays under 1 just above the plasmon, is looked for only where the plasmon lies under 5 eV.", "At 633 nm, depending on the polarisation, the reflectance runs from 43 to 47%, a contrast of 4 points.", "The absorption of a small sphere of it in water has no strong, clear peak between 0.5 and 5 eV, but rises to 67 μm² per μm³ by 5 eV. The sphere's plasmon needs ε₁ near −3.5 and a small ε₂.", "From 4.31 eV to 6.01 eV, ε₁ is negative for one polarisation and positive for another, and that is the widest of several such stretches. But to count as hyperbolic it has to be larger in size than ε₂ in both, and no such range is 0.05 eV wide. Within that stretch it comes nearest at 5.69 eV, where ε is −0.96 + 4.4i across c and 1.8 + 8.0i along c.", "The order of its spins splits polarisations that the structure makes alike, so its contrast between polarisations and any hyperbolic range may owe something to that order, and aren't given as values."]}, "run_times": {"this_property": ["r²SCAN single point with independent-particle optics (10 atoms, 432 k-points, 139 bands, k·p interpolation between the k-points, spin-polarised): 57 s on 16 vCPUs (AMD EPYC)."]}}